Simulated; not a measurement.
{"formula": "Y6GeAs2Te3", "space_group": "C2/m", "property": "orbital make-up of the electronic states", "method": {"name": "r²SCAN+rVV10, with Löwdin's projections of the states", "program": "our DFT code", "known_error": "In our tests on 61 crystals, our DFT code and VASP agreed within 0.05 eV on a centre and 1 point on a share nine times in ten, but another choice of orbitals often changes a share by 10 to 60% of itself, and typically moves a centre by 0.1 eV, or by 0.3 for an early metal's d and 0.7 for a metal's p."}, "notes": ["Our DFT code projects the states on free atoms' orbitals, made orthogonal by Löwdin's method, and our own script averages over energy, so counts and shares are approximate.", "A shell's centre is the mean energy of the middle 80% of its filled states, over all its element's atoms, and its marks are the means around their 10% and 90% points. Its count includes its share of the bonds, so a formally empty shell has one too.", "Energies are from the Fermi level, and states are counted down to −17 eV. A shell may have gaps between its marks, so its centre is a mean and needn't be a level. Weight in a distant band can pull a mark far out, and the centre too.", "Densities of states are of both spins, and are converged to about 5%, except beside narrow peaks and in dips. Those at the Fermi level are averaged over about 0.1 eV, so beside a steep edge they take in its tail.", "The rest of the states lies in shells that aren't named, such as most elements' outer s, or in no orbital, as between the atoms. Most metals' empty p shells aren't projected on, so their neighbours' counts and shares take in part of that weight.", "The d shell of Y is wide enough to take in part of the neighbours' states, so its weight in the filled states and at the Fermi level can be too high.", "These states are calculated without spin–orbit coupling, which would split Te 5p."], "values": {"filled_shells": {"Y 4d": {"electrons_per_atom": 2.0, "centre_eV": null, "lower_mark_eV": null, "upper_mark_eV": -0.7}, "Ge 4s": {"electrons_per_atom": 1.3, "centre_eV": -8.56, "lower_mark_eV": -8.6, "upper_mark_eV": -7.6}, "Ge 4p": {"electrons_per_atom": 3.3, "centre_eV": -2.06, "lower_mark_eV": -3.8, "upper_mark_eV": -1.6}, "As 4s": {"electrons_per_atom": 1.5, "centre_eV": -11.34, "lower_mark_eV": -11.5, "upper_mark_eV": -11.0}, "As 4p": {"electrons_per_atom": 4.0, "centre_eV": -3.24, "lower_mark_eV": -4.6, "upper_mark_eV": -2.4}, "Te 5s": {"electrons_per_atom": 1.6, "centre_eV": -12.45, "lower_mark_eV": -12.8, "upper_mark_eV": -11.9}, "Te 5p": {"electrons_per_atom": 4.6, "centre_eV": -4.09, "lower_mark_eV": -5.3, "upper_mark_eV": -2.7}}, "states_at_the_fermi_level_per_eV_per_atom": 0.32, "mean_states_per_eV_per_atom_in_ranges_from_the_fermi_level": {"−1.5 to 0 eV": 0.13, "−0.3 to 0 eV": 0.26, "0 to 0.3 eV": 0.37, "0 to 1.5 eV": 0.49}, "shares_at_the_fermi_level_percent": {"Y 4d": 84, "Te 5p": 6, "As 4p": 3, "Ge 4p": 2, "the rest": 5}, "states_at_the_fermi_level_per_eV_per_atom_of_its_element": {"Y 4d": 0.53, "Ge 4s": 0.003, "Ge 4p": 0.089, "As 4s": 0.003, "As 4p": 0.055, "Te 5s": 0.002, "Te 5p": 0.073}}, "structure": {"cell": {"a": 7.278, "b": 12.604, "c": 7.436, "beta": 109.03}, "sites": [["Y", "4i", 0.2575, 0, 0.7803], ["Y", "8j", 0.2382, 0.1654, 0.2193], ["Ge", "2a", 0, 0, 0], ["As", "4g", 0, 0.3335, 0], ["Te", "2d", 0, 0.5, 0.5], ["Te", "4h", 0, 0.1676, 0.5]], "relaxed_in": "r²SCAN+rVV10", "starting_structure": "a calculated one from the Alexandria database"}, "ground_state": {"method": "r²SCAN+rVV10", "program": "our DFT code", "energy_above_hull_meV_per_atom": 0, "magnetic_order": "none"}, "notes_on_the_results": {"notes": ["Part of Y 4d lies far down, among the s bands, which pull its lower mark down to −8.9 eV, and can pull its centre too, which comes out at −3.30 eV, so neither is given as a value.", "Within 1.5 eV of the Fermi level the density of states, per eV and atom and averaged over about 0.1 eV, is highest (0.73) at the upper end of that range. Within 1.5 eV of the Fermi level it is lowest (0.038) at −1.10 eV."]}, "run_times": {"this_property": ["Our DFT code, r²SCAN+rVV10 single point with density of states (12 atoms, 180 k-points, 1,210-point k-mesh for the density of states): 88 s on 16 vCPUs (AMD EPYC)."]}}